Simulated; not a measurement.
{"formula": "CuAlSeS", "space_group": "I2_12_12_1", "property": "Seebeck coefficient against doping and temperature", "of": {"carriers": "holes"}, "method": {"name": "Boltzmann equation at a constant relaxation time, on HSE06's bands with spin–orbit coupling", "program": "The DFT code and BoltzTraP2 26.3.1", "known_error": "In our only tests with gaps over 1 eV in r²SCAN, on three oxides and TiCoSb, whose gaps reach 2.2 eV, it fell short of all 14 measured coefficients, typically by a third. Our tests had bands that were fitted to HSE06's levels at fewer k-points."}, "notes": ["Each mass is that of one parabolic band with as many holes and the same conductivity or Seebeck coefficient.", "The values without an axis are for grains of all orientations side by side.", "While one sign of carrier conducts, the coefficient depends on how the relaxation time changes with energy, and not on its length. The second set of values has scattering in proportion to the density of states, which in doped crystals missed measurements by more, nearly always falling short, and sometimes had the wrong sign.", "Doping only moves the Fermi level in the static crystal's bands, which is crude at 10²¹ per cm³. Phonon drag and polarons are left out, and whether the crystal can be so doped or so heated isn't calculated.", "The remaining notes are on the crystal's structure and ground state.", "r²SCAN puts Cu's and Ag's filled d levels too high, so such a compound's gap is typically 0.6 to 1.1 eV too narrow, and can close."], "caution": "Some of these results are doubtful; see the notes after them.", "values": {"net_doping_per_cm3": [1e+18, 1e+19, 1e+20, 1e+21], "seebeck_coefficient_microvolt_per_K": {"300 K": [545, 352, 192, 103], "600 K": [714, 516, 327, 171], "900 K": [789, 590, 394, 211]}, "seebeck_coefficient_with_scattering_by_density_of_states_microvolt_per_K": {"300 K": [431, 239, 88, 15], "600 K": [572, 375, 190, 63], "900 K": [662, 464, 271, 113]}, "seebeck_coefficient_by_axis_microvolt_per_K": {"a": {"300 K": [551, 357, 193, 110], "600 K": [718, 521, 331, 173], "900 K": [789, 591, 395, 210]}, "b": {"300 K": [563, 368, 200, 108], "600 K": [726, 528, 338, 180], "900 K": [800, 602, 406, 222]}, "c": {"300 K": [526, 335, 183, 92], "600 K": [697, 500, 312, 158], "900 K": [775, 577, 381, 201]}}, "conductivity_over_relaxation_time_1e18_per_ohm_m_s": {"300 K": [0.026, 0.26, 2.4, 20], "600 K": [0.021, 0.21, 2.1, 18], "900 K": [0.017, 0.17, 1.7, 16]}, "conductivity_over_relaxation_time_by_axis_1e18_per_ohm_m_s": {"a": {"300 K": [0.023, 0.23, 2.2, 19], "600 K": [0.02, 0.19, 1.9, 17], "900 K": [0.016, 0.16, 1.6, 15]}, "b": {"300 K": [0.024, 0.24, 2.4, 21], "600 K": [0.022, 0.22, 2.2, 20], "900 K": [0.019, 0.19, 1.9, 18]}, "c": {"300 K": [0.031, 0.3, 2.6, 20], "600 K": [0.022, 0.22, 2.1, 17], "900 K": [0.017, 0.17, 1.6, 15]}}, "fermi_level_below_the_valence_band_top_eV": {"300 K": [-0.09, -0.03, 0.05, 0.17], "600 K": [-0.26, -0.14, -0.02, 0.13], "900 K": [-0.48, -0.3, -0.12, 0.08]}, "conductivity_mass_in_electron_masses": {"300 K": [1.1, 1.1, 1.2, 1.4], "600 K": [1.3, 1.3, 1.4, 1.5], "900 K": [1.6, 1.6, 1.6, 1.8]}, "seebeck_mass_in_electron_masses": {"300 K": [1.5, 1.5, 1.9, 3.7], "600 K": [2.7, 2.8, 2.9, 3.7], "900 K": [3.3, 3.3, 3.3, 3.5]}, "highest_power_factor_over_relaxation_time_1e10_W_per_m_K2_s": {"300 K": 21, "600 K": 53, "900 K": 71}, "doping_at_that_power_factor_per_cm3": {"300 K": 1e+21, "600 K": 1e+21, "900 K": 1e+21}, "seebeck_coefficient_at_that_power_factor_microvolt_per_K": {"300 K": 103, "600 K": 171, "900 K": 211}, "gap_of_these_bands_eV": 2.61}, "structure": {"cell": {"a": 5.447, "b": 5.436, "c": 10.765}, "sites": [["Cu", "4c", 0, 0.25, 0.1395], ["Al", "4c", 0, 0.25, 0.6297], ["Se", "4b", 0.25, 0.4978, 0], ["S", "4a", 0.2614, 0, 0.25]], "relaxed_in": "r²SCAN", "starting_structure": "a calculated one from the Materials Project"}, "ground_state": {"method": "r²SCAN", "program": "dft", "energy_above_hull_meV_per_atom": 9, "magnetic_order": "none"}, "notes_on_the_results": {"notes": ["HSE06's levels were calculated at every k-point. A rough fit to them, from r²SCAN's bands, served only to choose the first of those k-points.", "The bands have a gap of 2.61 eV, against a gap of 1.81 eV in r²SCAN with spin–orbit coupling.", "Within 0.3 eV of their top, the valence bands have maxima at Γ (one valley), at Γ (one valley, 0.07 eV lower), at the zone-boundary point k = (0.5, 0.5, 0) (2 valleys, 0.18 eV lower) and at Γ (one valley, 0.21 eV lower). Here k is in the reciprocal axes of the conventional cell. Valleys with a barrier of under 15 meV between them count as one. Where two bands cross, the interpolation can make the crossing look like a valley.", "The sums count the calculated bands' states within 1.2 eV of the band edges, with BoltzTraP2's limit on the Fermi function's argument (fd._FD_XMAX) set to 60. For the second set, our script finds the mean squared velocity at each energy in bins of 0.005 meV, on up to eight randomly shifted k-meshes.", "BoltzTraP2 interpolated the bands from 269 k-points that symmetry leaves distinct, and misses further points near the edges by about 1 meV. As a check, the sums were repeated with those further points in the interpolation, with other random shifts. That changes the given tables of Seebeck coefficients and conductivities by 1% or less, with a coefficient's size taken as at least 86 μV/K and at most 500.", "The highest power factor is sought among the dopings of 10¹⁷ to 10²¹ per cm³ that give the coefficient the carriers' own sign, and leave the Fermi level within 0.5 eV of the gap. At 300, 600 and 900 K it is still rising at one of those limits."]}, "run_times": {"this_property": ["r²SCAN+SOC single point with band energies, 3 runs (8 atoms, 72 k-points): from 18 s (bands at 48 k-points) to 31 s (bands at 145 k-points) on 16 vCPUs (AMD EPYC), summing to 69 s.", "r²SCAN+SOC single point with band energies, 3 runs (8 atoms, 72 k-points): from 24 s (bands at 6 k-points) to 28 s (bands at 8 k-points) on 4 vCPUs (AMD EPYC), summing to 76 s.", "Gaussian-process model of a hybrid's correction to the bands, 4 runs: 2 to 3 s each on 4 vCPUs (AMD EPYC), summing to 9 s.", "HSE06+SOC single point with band energies, 7 runs (8 atoms, 3×3×3 k-mesh, light settings): from 1.9 min (bands at 9 k-points) to 16 min (bands at 138 k-points) on 16 vCPUs, summing to 43 min.", "BoltzTraP2, band interpolation and Boltzmann transport, 2 runs (8 atoms, 14 bands): 27 s (301 irreducible k-points) and 35 s (269 irreducible k-points) on 4 vCPUs (AMD EPYC).", "BoltzTraP2, band interpolation and search for valleys (8 atoms, 14 bands, 269 irreducible k-points): 4 s on 4 vCPUs (AMD EPYC).", "Together these used 12 vCPU-hours."]}}